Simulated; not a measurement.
{"formula": "Ba2GaNbO6", "space_group": "Fm-3m", "property": "point defect", "of": {"defect": "Dy on Ba's site"}, "method": {"name": "HSE06 supercell at one k-point, with the atoms held where r²SCAN left them after a search in PBEsol, and corrected for its size, with the 4f electrons of Dy held in the core, as many as Dy³⁺ has", "program": "VASP 6.6.1, with our DFT code for the band gap and the permittivities, and pydefect 0.10.1 for the correction", "known_error": "This sort of defect wasn't checked systematically, but donors' levels deeper than 0.1 eV were 0.3 eV from measured ones on average, and anion vacancies' 0.5 eV; any level at which the 4f shell of Dy gains or loses an electron is missing, and so is any charge that needs one."}, "notes": ["Charges from +1 to −1 were calculated, in a supercell of 60 atoms whose images lie 9.9 Å apart. There, at one mean-value k-point, away from Γ, VASP relaxed ten defect structures with PBEsol, and then, with r²SCAN, the best at each charge that the defect held. A relaxation stops, often at its first step in the second functional, once it is predicted to gain under 4 meV more in the first or 8 meV in the second, and that gain is counted. One that runs out of steps may have up to 50 meV left. The size correction (after Kumagai and Oba) uses a static permittivity of 33.", "Only the nearest neighbours are listed, so longer bonds may be left out.", "In such a compound of Nb, HSE06's gap may be too wide as well as too narrow, and the levels' depths err with it.", "The remaining notes are on the crystal's structure and ground state.", "In a wide-gap oxide of Ti, V, Nb, Ta, Mo or W, the gap in r²SCAN is typically 0 to 15% below the measured edge of absorption, by our tests."], "caution": "Some of these results are doubtful; see the notes after them.", "values": {"host_band_gap_eV": 4.81, "stable_charges": [1, 0], "further_charges_may_be_stable": true, "transition_levels": [{"charges": "+1/0", "above_valence_band_eV": 4.08, "below_conduction_band_eV": 0.73}]}, "structure": {"cell": {"a": 8.064}, "sites": [["Ba", "8c", 0.25, 0.25, 0.25], ["Ga", "4a", 0, 0, 0], ["Nb", "4b", 0.5, 0.5, 0.5], ["O", "24e", 0.2516, 0, 0]], "relaxed_in": "r²SCAN", "starting_structure": "a calculated one from the Alexandria database"}, "ground_state": {"method": "r²SCAN", "program": "our DFT code", "energy_above_hull_meV_per_atom": 0, "magnetic_order": "none"}, "notes_on_the_results": {"notes": ["VASP then ran HSE06 on three of the defect's structures and on the perfect cell, with the atoms held. Those are the states that were stable in r²SCAN or might become so, and the hybrid hasn't tested any other charge. The valence-band top is the perfect cell's highest level, moved by r²SCAN's step from its k-point to the true top, and the gap of 4.8 eV is HSE06's by our DFT code.", "As the Fermi level rises through the gap, the defect's charge goes from +1 to 0. (+1/0) lies 4.08 eV above the valence-band top and 0.73 eV below the conduction-band bottom. No negative state was found to be stable in the gap (but no starting structure put a second electron into the first one's distortion).", "Counting from the valence-band top, the study from r²SCAN's energies, in the same gap, has (+1/0) at 4.02 eV. That study's energy at a charge of 0 isn't plain r²SCAN's, whose self-interaction tends to spread a carrier. The trapped electron's energy is taken from its orbital, as calculated in the same structure without that carrier.", "At a charge of +1, it has 8 O at 2.36 to 2.79 Å, where Ba had 12 O at 2.85 Å (of which 4 O are now 3.22 Å away), and lies 0.5 Å off the site. At a charge of 0, with one unpaired electron and 83% of the atoms' spin on one Nb, it has 8 O at 2.29 to 2.88 Å, where Ba had 12 O at 2.85 Å (of which 4 O are now 3.20 to 3.28 Å away), and lies 0.5 Å off the site.", "With self-interaction taken out, the study in r²SCAN traps an electron 0.79 eV from the conduction-band bottom, at a charge of 0. Methods can differ by half an eV or more on such a carrier, even on one structure.", "The 4f electrons of Dy are held in the core, so any band edge, level or trapping that they would bring is left out. At a charge of −1 the extra electrons spread widely from each of the search's usual starting structures that settled in PBEsol, whose conduction band lies too low. A DX centre isn't ruled out."]}, "run_times": {"this_property": ["Our DFT code, r²SCAN single point (10 atoms, 4×4×4 k-mesh): 5 s on 4 vCPUs (Intel Xeon).", "Our DFT code, HSE06 single point with band energies (10 atoms, 4×4×4 k-mesh, bands at 1 k-point): 11 s on 16 vCPUs (AMD EPYC).", "Our DFT code, r²SCAN single point with band energies (10 atoms, 5×5×5 k-mesh, bands at 4 k-points): 5 s on 4 vCPUs (Intel Xeon).", "Our DFT code, r²SCAN DFPT Γ-point phonons, permittivity and Born charges with their ground state (10 atoms, 4×4×4 k-mesh, further k-points of its own for the field's response): 54 s on 4 vCPUs (Intel Xeon).", "pydefect, finite-size charge corrections, 18 runs: 2 to 3 s each on 4 vCPUs, summing to 41 s.", "Its runs, timed or not, include those on the perfect crystal, and the semilocal search for the defect's structures."]}}